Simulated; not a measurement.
{"formula": "Pd3Cd2In", "space_group": "Cmmm", "property": "orbital make-up of the electronic states", "method": {"name": "r²SCAN, with Löwdin's projections of the states", "program": "our DFT code", "known_error": "In our tests on 61 crystals, our DFT code and VASP agreed within 0.05 eV on a centre and 1 point on a share nine times in ten, but another choice of orbitals often changes a share by 10 to 60% of itself, and typically moves a centre by 0.1 eV, or by 0.3 for an early metal's d and 0.7 for a metal's p."}, "notes": ["Our DFT code projects the states on free atoms' orbitals, made orthogonal by Löwdin's method, and our own script averages over energy, so counts and shares are approximate.", "A shell's centre is the mean energy of the middle 80% of its filled states, over all its element's atoms, and its marks are the means around their 10% and 90% points. Its count includes its share of the bonds, so a formally empty shell has one too.", "In our tests against measurement (in arXiv:1505.05245 and arXiv:2007.11150), r²SCAN put the d states of Zn and Cd 1.6 to 3.2 eV too high.", "Energies are from the Fermi level, and states are counted down to −12 eV, or −17 for Cd 4d, In 5s and In 5p. A shell may have gaps between its marks, so its centre is a mean and needn't be a level. Weight in a distant band can pull a mark far out, and the centre too.", "Densities of states are of both spins, and are converged to about 5%, except beside narrow peaks and in dips. Those at the Fermi level are averaged over about 0.1 eV, so beside a steep edge they take in its tail.", "These states are calculated without spin–orbit coupling, which would split In 5p."], "caution": "Some of these results are doubtful; see the notes after them.", "values": {"filled_shells": {"Pd 4d": {"electrons_per_atom": 9.5, "centre_eV": -2.97, "lower_mark_eV": -4.5, "upper_mark_eV": -1.9}, "Cd 4d": {"electrons_per_atom": 10.0, "centre_eV": -9.1, "lower_mark_eV": -9.4, "upper_mark_eV": -8.6}, "In 5s": {"electrons_per_atom": 1.1, "centre_eV": -6.45, "lower_mark_eV": -9.0, "upper_mark_eV": -2.0}, "In 5p": {"electrons_per_atom": 2.4, "centre_eV": -3.54, "lower_mark_eV": -6.9, "upper_mark_eV": -0.5}}, "states_at_the_fermi_level_per_eV_per_atom": 0.35, "mean_states_per_eV_per_atom_in_ranges_from_the_fermi_level": {"−1.5 to 0 eV": 0.31, "−0.3 to 0 eV": 0.37, "0 to 0.3 eV": 0.33, "0 to 1.5 eV": 0.29}, "shares_at_the_fermi_level_percent": {"Pd 4d": 32, "In 5p": 23, "In 5s": 4, "Cd 4d": 1, "the rest": 40}, "states_at_the_fermi_level_per_eV_per_atom_of_its_element": {"Pd 4d": 0.22, "Cd 4d": 0.009, "In 5s": 0.092, "In 5p": 0.48}}, "structure": {"cell": {"a": 4.58, "b": 13.74, "c": 3.263}, "sites": [["Pd", "2a", 0, 0, 0], ["Pd", "4i", 0, 0.3382, 0], ["Cd", "4j", 0, 0.1703, 0.5], ["In", "2c", 0.5, 0, 0.5]], "relaxed_in": "r²SCAN", "starting_structure": "a calculated one from the Alexandria database"}, "ground_state": {"method": "r²SCAN", "program": "our DFT code", "energy_above_hull_meV_per_atom": 2, "magnetic_order": "none"}, "notes_on_the_results": {"notes": ["Within 1.5 eV of the Fermi level the density of states, per eV and atom and averaged over about 0.1 eV, is highest (0.47) at −0.60 eV. Within 1.5 eV of the Fermi level it is lowest (0.17) at −1.05 eV.", "The rest of the states lies in shells that aren't named, such as most elements' outer s, or in no orbital, as between the atoms. At the Fermi level it is so large that the named shells are a poor description. Most metals' empty p shells aren't projected on, so their neighbours' counts and shares take in part of that weight."]}, "run_times": {"this_property": ["Our DFT code, r²SCAN single point with density of states (6 atoms, 704 k-points, 4,500-point k-mesh for the density of states): 35 s on 16 vCPUs (Intel Xeon)."]}}